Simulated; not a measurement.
{"formula": "YSc4", "space_group": "I4/mmm", "property": "orbital make-up of the electronic states", "method": {"name": "r²SCAN, with Löwdin's projections of the states", "program": "our DFT code", "known_error": "In our tests on 61 crystals, our DFT code and VASP agreed within 0.05 eV on a centre and 1 point on a share nine times in ten, but another choice of orbitals often changes a share by 10 to 60% of itself, and typically moves a centre by 0.1 eV, or by 0.3 for an early metal's d and 0.7 for a metal's p."}, "notes": ["Our DFT code projects the states on free atoms' orbitals, made orthogonal by Löwdin's method, and our own script averages over energy, so counts and shares are approximate.", "A shell's centre is the mean energy of the middle 80% of its filled states, over all its element's atoms, and its marks are the means around their 10% and 90% points. Its count includes its share of the bonds, so a formally empty shell has one too.", "Energies are from the Fermi level, and states are counted down to −17 eV. A shell may have gaps between its marks, so its centre is a mean and needn't be a level. Weight in a distant band can pull a mark far out, and the centre too.", "Densities of states are of both spins, and are converged to about 5%, except beside narrow peaks and in dips. Those at the Fermi level are averaged over about 0.1 eV, so beside a steep edge they take in its tail.", "The rest of the states lies in shells that aren't named, such as most elements' outer s, or in no orbital, as between the atoms. Most metals' empty p shells aren't projected on, so their neighbours' counts and shares take in part of that weight.", "The d shells of Y and Sc are wide enough to take in part of the neighbours' states, so their weight in the filled states and at the Fermi level can be too high.", "The remaining notes are on the crystal's structure and ground state.", "r²SCAN can give a metal moments that are too large, or that the real one lacks, and can choose the wrong order."], "caution": "The crystal's structure or ground state is in some doubt; see the notes after the results.", "values": {"filled_shells": {"Y 4d": {"electrons_per_atom": 2.3, "centre_eV": -0.94, "lower_mark_eV": -2.1, "upper_mark_eV": -0.2}, "Sc 3d": {"electrons_per_atom": 1.8, "centre_eV": -0.87, "lower_mark_eV": -2.0, "upper_mark_eV": -0.2}}, "states_at_the_fermi_level_per_eV_per_atom": 1.11, "mean_states_per_eV_per_atom_in_ranges_from_the_fermi_level": {"−1.5 to 0 eV": 1.23, "−0.3 to 0 eV": 1.15, "0 to 0.3 eV": 1.15, "0 to 1.5 eV": 1.7}, "shares_at_the_fermi_level_percent": {"Sc 3d": 59, "Y 4d": 22, "the rest": 19}, "states_at_the_fermi_level_per_eV_per_atom_of_its_element": {"Y 4d": 1.21, "Sc 3d": 0.81}}, "structure": {"cell": {"a": 3.439, "c": 22.798}, "sites": [["Y", "2a", 0, 0, 0], ["Sc", "4e", 0, 0, 0.2033], ["Sc", "4e", 0, 0, 0.3926]], "relaxed_in": "r²SCAN", "starting_structure": "a calculated one from the Alexandria database"}, "ground_state": {"method": "r²SCAN", "program": "our DFT code", "energy_above_hull_meV_per_atom": 79, "magnetic_order": "ferrimagnetic"}, "notes_on_the_results": {"notes": ["Within 1.5 eV of the Fermi level the density of states, per eV and atom and averaged over about 0.1 eV, is highest (2.52) at +1.30 eV. Within 1.5 eV of the Fermi level it is lowest (0.76) at the lower end of that range.", "The remaining notes are on the crystal's structure and ground state.", "In its magnetic order, a distortion shifts atoms by up to 0.03 Å, which is averaged out in the structure that is given."]}, "run_times": {"this_property": ["Our DFT code, r²SCAN single point with density of states (5 atoms, 10×10×10 k-mesh, 19×19×19 k-mesh for the density of states, spin-polarised): 68 s on 16 vCPUs (Intel Xeon)."]}}